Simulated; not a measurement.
{"formula": "LiTl3Mo2O8", "space_group": "P6_3mc", "property": "dielectric response", "method": {"name": "r²SCAN perturbation theory, at 0 K", "program": "dft", "known_error": "In our tests against measurements, in r²SCAN, electronic permittivities under 5, in transition metals' compounds, were typically 10% off (4 crystals), and static ones from 20 to 40 were 16% off (20, mostly measured at room temperature)."}, "notes": ["The indices and the reflectance, at normal incidence, hold well below the gap and above the vibrations, and the polarisability is by Clausius and Mossotti's relation. A single permittivity is a mean over directions, and the single index and the reflectance follow from the mean electronic permittivity. The principal indices are listed lowest first, and the birefringence is their spread.", "Tensors have x along a and y in the plane of a and b, and a Born tensor is that of the atom at its site's listed position, with a row for each direction of the field. An element's sites are numbered in the structure's order.", "The listed frequencies are harmonic, at Γ and transverse, with each degenerate set given once. Stability away from Γ wasn't calculated.", "The static permittivity is for a cell that keeps its shape, so it leaves out any part from a piezoelectric strain.", "The values leave out spin–orbit coupling.", "The remaining notes are on the crystal's structure and ground state.", "In a wide-gap oxide of Ti, V, Nb, Ta, Mo or W, the gap in r²SCAN is typically 0 to 15% below the measured edge of absorption, by our tests.", "With spin–orbit coupling a gap in r²SCAN is usually too narrow, so it needn't be nearer the real one than the gap without."], "caution": "Some of these results are doubtful; see the notes after them.", "values": {"static_permittivity": 23.9, "electronic_permittivity": 3.95, "ionic_permittivity": 19.9, "refractive_index": 1.99, "principal_refractive_indices": [1.972, 1.996, 1.996], "birefringence": 0.024, "reflectance_below_the_gap": 0.109, "electronic_polarisability_Å3_per_formula_unit": 29.2, "static_permittivity_tensor": [[27.4, 0, 0], [0, 27.4, 0], [0, 0, 17.0]], "electronic_permittivity_tensor": [[3.98, 0, 0], [0, 3.98, 0], [0, 0, 3.89]], "born_charges_e": [{"site": "Li", "mean": 1.36, "tensor": [[1.37, 0, 0], [0, 1.37, 0], [0, 0, 1.34]]}, {"site": "Tl1", "mean": 2.01}, {"site": "Tl2", "mean": 1.85, "tensor": [[1.86, 0, 0], [0, 1.86, 0], [0, 0, 1.83]]}, {"site": "Tl3", "mean": 2.02, "tensor": [[2.04, 0, 0], [0, 2.04, 0], [0, 0, 1.99]]}, {"site": "Mo1", "mean": 3.78, "tensor": [[3.55, 0, 0], [0, 3.55, 0], [0, 0, 4.24]]}, {"site": "Mo2", "mean": 3.79, "tensor": [[4.18, 0, 0], [0, 4.18, 0], [0, 0, 3.0]]}, {"site": "O1", "mean": -1.79, "tensor": [[-0.89, 0, 0], [0, -0.89, 0], [0, 0, -3.61]]}, {"site": "O2", "mean": -1.32, "tensor": [[-0.71, 0, 0], [0, -0.71, 0], [0, 0, -2.54]]}, {"site": "O3", "mean": -2.08, "tensor": [[-3.05, 1.1, -0.57], [1.1, -1.78, 0.33], [-0.35, 0.2, -1.42]]}, {"site": "O4", "mean": -1.82, "tensor": [[-2.48, 0.74, -0.74], [0.74, -1.63, 0.43], [-0.8, 0.46, -1.34]]}], "infrared_active_frequencies_cm-1": [22, 35, 38, 46, 60, 77, 78, 96, 113, 128, 289, 299, 310, 323, 332, 349, 437, 513, 781, 807, 837, 866, 912, 964], "permittivity_that_each_adds": [3.63, 1.78, 8.41, 0.06, 2.02, 0.02, 1.28, 1.18, 0.1, 0.1, 0.0, 0.0, 0.15, 0.07, 0.19, 0.0, 0.18, 0.06, 0.23, 0.29, 0.15, 0.01, 0.0, 0.02], "other_optical_frequencies_cm-1": [7, 29, 32, 42, 48, 48, 62, 62, 63, 76, 82, 82, 94, 107, 119, 122, 292, 295, 310, 325, 338, 364, 438, 520, 781, 807, 868, 884, 910, 979], "highest_polar_longitudinal_frequency_cm-1": 979}, "structure": {"cell": {"a": 6.007, "c": 15.779}, "sites": [["Li", "2b", "1/3", "2/3", 0], ["Tl", "2a", 0, 0, 0.1021], ["Tl", "2a", 0, 0, 0.3575], ["Tl", "2b", "1/3", "2/3", 0.199], ["Mo", "2b", "1/3", "2/3", 0.5023], ["Mo", "2b", "1/3", "2/3", 0.7724], ["O", "2b", "1/3", "2/3", 0.391], ["O", "2b", "1/3", "2/3", 0.8824], ["O", "6c", 0.1711, 0.8289, 0.7366], ["O", "6c", 0.4932, 0.5068, 0.5421]], "relaxed_in": "r²SCAN", "starting_structure": "a measured one from the Crystallography Open Database"}, "ground_state": {"method": "r²SCAN", "program": "dft", "energy_above_hull_meV_per_atom": 0, "magnetic_order": "none"}, "notes_on_the_results": {"notes": ["Of the 19.9 that the ions add to the mean permittivity, 8.41 comes from the vibration at 38 cm⁻¹ (kinetic energy 55% Tl, 24% Mo and 20% O), 3.63 from that at 22 cm⁻¹ (63% Tl, 18% Mo and 17% O) and 2.02 from that at 60 cm⁻¹ (40% Tl, 38% Mo and 22% O). The polar vibrations' mean frequency, weighted by what each adds and taken over inverse squares, is 36 cm⁻¹.", "The lowest optical vibration's kinetic energy is 77% Tl, 13% Mo and 10% O, and the highest one's 89% O.", "The lowest frequency is too near zero to tell whether the crystal would distort, since for such a vibration a real one under 20 cm⁻¹ can't be told from an imaginary one."]}, "run_times": {"this_property": ["r²SCAN DFPT Γ-point phonons, permittivity and Born charges with their ground state (28 atoms, 32 k-points, further k-points of its own for the field's response): 86 s on 16 vCPUs (AMD EPYC)."]}}